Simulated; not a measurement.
{"formula": "C21H15BiO6", "space_group": "R3", "property": "electric field gradients and quadrupole couplings", "method": {"name": "r²SCAN+rVV10", "program": "dft", "known_error": "In our tests on 74 crystals, 83 quadrupole couplings of various elements lay typically 10% from the measured ones, and within 25% four times in five, though small ones can be far off."}, "notes": ["The gradients are for atoms at rest. Vzz is the tensor's principal value of largest size. A coupling is the size of eQVzz/h, for the isotope's tabulated quadrupole moment Q (Stone, IAEA, INDC(NDS)-0833, 2021, and for Bi arXiv:2503.19488). A site's number counts its element's sites in the structure's order. The gradients are calculated with harder PAW data than usual, which can change the gradients at elements other than Bi by about a tenth.", "Spin–orbit coupling is left out, which can move the gradients at and beside Bi. In our tests it moved some heavy elements' by next to nothing, and Bi's in Bi₂Se₃ by over half.", "Our tests had no ²H. Where water or a CH₃, NH₃ or NH₄ group turns, a measured coupling is an average, and can be far smaller.", "The remaining notes are on the crystal's structure and ground state.", "In a crystal of molecules, the gap in r²SCAN+rVV10 was typically 35 to 45% narrower than by G₀W₀ in our tests."], "values": {"sites": {"H1": {"Vzz_1e21_V_per_m2": 2.79, "asymmetry": 0.06, "isotope": "2H", "quadrupole_coupling_size_MHz": 0.193, "highest_NQR_line_MHz": 0.147}, "H2": {"Vzz_1e21_V_per_m2": 2.76, "asymmetry": 0.04, "isotope": "2H", "quadrupole_coupling_size_MHz": 0.191, "highest_NQR_line_MHz": 0.145}, "H3": {"Vzz_1e21_V_per_m2": 2.72, "asymmetry": 0.04, "isotope": "2H", "quadrupole_coupling_size_MHz": 0.188, "highest_NQR_line_MHz": 0.143}, "H4": {"Vzz_1e21_V_per_m2": 2.78, "asymmetry": 0.05, "isotope": "2H", "quadrupole_coupling_size_MHz": 0.192, "highest_NQR_line_MHz": 0.146}, "H5": {"Vzz_1e21_V_per_m2": 2.75, "asymmetry": 0.04, "isotope": "2H", "quadrupole_coupling_size_MHz": 0.19, "highest_NQR_line_MHz": 0.144}, "C1": {"Vzz_1e21_V_per_m2": 3.81, "asymmetry": 0.04}, "C2": {"Vzz_1e21_V_per_m2": 4.21, "asymmetry": 0.04}, "C3": {"Vzz_1e21_V_per_m2": 3.61, "asymmetry": 0.14}, "C4": {"Vzz_1e21_V_per_m2": 3.94, "asymmetry": 0.14}, "C5": {"Vzz_1e21_V_per_m2": 4.73, "asymmetry": 0.46}, "C6": {"Vzz_1e21_V_per_m2": 3.94, "asymmetry": 0.12}, "C7": {"Vzz_1e21_V_per_m2": 2.66, "asymmetry": 0.68}, "Bi": {"Vzz_1e21_V_per_m2": -18.4, "asymmetry": 0.0, "Vzz_axis": "along c", "isotope": "209Bi", "quadrupole_coupling_size_MHz": 188, "highest_NQR_line_MHz": 31.3}, "O1": {"Vzz_1e21_V_per_m2": 9.63, "asymmetry": 0.67, "isotope": "17O", "quadrupole_coupling_size_MHz": 5.96, "highest_NQR_line_MHz": 1.67}, "O2": {"Vzz_1e21_V_per_m2": -10.4, "asymmetry": 0.62, "isotope": "17O", "quadrupole_coupling_size_MHz": 6.46, "highest_NQR_line_MHz": 1.82}}}, "structure": {"cell": {"a": 19.315, "c": 3.913}, "sites": [["H", "9b", 0.0129, 0.3964, -0.0032], ["H", "9b", 0.0436, 0.7886, 0.7795], ["H", "9b", 0.1138, 0.5383, 0.1072], ["H", "9b", 0.099, 0.705, 1], ["H", "9b", 0.1332, 0.4588, 0.5508], ["C", "9b", 0.0332, 0.5617, 0.3946], ["C", "9b", 0.0537, 0.5133, 0.2072], ["C", "9b", 0.1036, 0.3365, 0.4781], ["C", "9b", 0.1357, 0.7583, 0.8505], ["C", "9b", 0.1505, 0.0845, 0.2567], ["C", "9b", 0.1501, 0.4139, 0.5983], ["C", "9b", 0.2152, 0.7805, 0.7844], ["Bi", "3a", 0, 0, 0.5549], ["O", "9b", 0.0947, 0.0156, 0.1479], ["O", "9b", 0.1348, 0.1198, 0.487]], "relaxed_in": "r²SCAN+rVV10", "starting_structure": "a measured one from the Crystallography Open Database"}, "ground_state": {"method": "r²SCAN+rVV10", "program": "dft", "energy_above_hull_meV_per_atom": 173, "magnetic_order": "none"}, "notes_on_the_results": {"notes": ["By Löwdin's projections, Bi's p orbital along the axis of Vzz holds 0.55 electrons, and the two across it 0.47 each on average. These counts move charge from anions to cations, so they compare only between sites with like neighbours, and to about 0.03 electron. In our tests an imbalance of under 0.2 electron followed the gradient poorly.", "The remaining notes are on the crystal's structure and ground state.", "Its volume ends 7% smaller than in the measured structure from which it began. The calculation leaves out thermal and zero-point expansion."]}, "run_times": {"this_property": ["r²SCAN+rVV10 single point with electric field gradients (43 atoms, 108 k-points, 800 eV cutoff): 64 s on 16 vCPUs (AMD EPYC).", "r²SCAN+rVV10 single point (43 atoms, 108 k-points): 24 s on 16 vCPUs (AMD EPYC).", "Together these used 23 vCPU-minutes."]}}